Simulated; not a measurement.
{"formula": "TlSr2YCu2O7", "space_group": "Pmm2", "property": "refractive index and optical absorption", "method": {"name": "r²SCAN by independent particles, moved to HSE06's gap, without excitons, local fields, phonons or spin–orbit coupling", "program": "dft", "known_error": "We have no test on magnets, and in our tests on 54 other crystals with direct gaps over 1.2 eV, it missed the refractive index measured below the gap by 3% on average."}, "notes": ["The onsets share the error of HSE06's gap. In our tests on nine magnetic oxides of copper, HSE06's gap was always wider than the measured one, by 1.4 eV on average.", "The remaining notes are on the crystal's structure and ground state.", "r²SCAN can choose the wrong magnetic order, or give one to a crystal that really has none."], "caution": "Some of these results are doubtful; see the notes after them.", "structure": {"cell": {"a": 3.795, "b": 11.989, "c": 3.806}, "sites": [["Tl", "1a", 0, 0, 0], ["Sr", "2h", 0.5, 0.2083, 0.4472], ["Y", "1d", 0.5, 0.5, 0.4455], ["Cu", "2g", 0, 0.3636, 0.9454], ["O", "1c", 0.5, 0, 0.3758], ["O", "2g", 0, 0.1737, 0.9314], ["O", "2g", 0, 0.379, 0.4454], ["O", "2h", 0.5, 0.3794, 0.9461]], "relaxed_in": "r²SCAN", "starting_structure": "a calculated one from the Alexandria database"}, "values": {"refractive_index_at_long_wavelengths": 2.33, "electronic_permittivity": 5.41, "refractive_index_at_589_nm": 2.53, "refractive_index_at_589_nm_by_polarisation": {"along a": 2.6, "along b": 2.38, "along c": 2.6}, "birefringence_at_long_wavelengths": 0.1, "birefringence_at_589_nm": 0.218, "abbe_number": null, "onset_of_direct_absorption_at_1_per_μm_eV": 3.02, "onset_above_band_gap_eV": 0.85, "onset_of_direct_absorption_at_10_per_μm_eV": 3.16, "direct_absorption_at_589_nm_per_μm": 0, "efficiency_of_an_ideal_solar_cell_0.5_μm_thick_by_direct_absorption_percent": 3.0}, "ground_state": {"method": "r²SCAN", "program": "dft", "energy_above_hull_meV_per_atom": 0, "magnetic_order": "antiferromagnetic"}, "notes_on_the_results": {"notes": ["Every transition is moved up by 1.90 eV, which makes the least direct gap 2.99 eV, as in HSE06. The band gap in HSE06 is 2.18 eV, and without phonons nothing is absorbed between the two.", "The transition across r²SCAN's least direct gap is weak: its Kane energy 2|p|²/m is 0.02 eV, as a mean over polarisations (0.00 along a, 0.07 along b and 0.00 along c). That is summed over the 2 transitions within about 0.03 eV of the lowest. No transition at that point up to 3.0 eV higher has a mean Kane energy of 1 eV.", "The polarisations' onsets lie close together: their spread, from where one reaches 1 per μm to where all do, is 0.04 eV.", "Up to 10 eV, the mean ε₂, smoothed by 0.1 eV, has peaks of 11 at 3.3 eV and 4.9 at 4.9 eV.", "The mean index rises by 0.2333 from 656 to 486 nm, for an Abbe number of 6.6, which doesn't count, since with phonons the crystal would absorb some of that light across its indirect gap.", "Sunlight (AM1.5G) offers 11.1 mA/cm² above the band gap of 2.18 eV, of which a film 500 nm thick on a mirror, with no reflection at its front, absorbs 1.8 by direct transitions. With only the radiative loss of a perfect absorber with that gap, a film's efficiency would be 3.0%. With so indirect a gap a real film also absorbs with a phonon's help, as silicon does, and could be far more efficient. That is as uncertain as the absorption near the edge.", "The shift exceeds the gap that it corrects, so the strength of the absorption near the edge is uncertain. Where that absorption is strong, the index is uncertain too, even at long wavelengths. In a magnet one shift for all transitions is crude, and those within an ion's own shell, which colour many such crystals, are missing. If p, d or f levels of Tl form a band edge, spin–orbit coupling mixes them, which can brighten a weak or forbidden transition, though not one that parity forbids.", "The remaining notes are on the crystal's structure and ground state.", "Without a U, the gap in r²SCAN of a compound with moments on an open d shell can be several times too narrow."]}, "run_times": {"this_property": ["HSE06 single point with band energies (26 atoms, 18 k-points, bands at 4 k-points, spin-polarised): 1.9 min on 16 vCPUs (Intel Xeon).", "r²SCAN single point with independent-particle optics (26 atoms, 100 k-points, 50-point k-mesh for the optics, 230 bands, k·p interpolation between the k-points, spin-polarised): 3.3 min on 16 vCPUs (Intel Xeon).", "r²SCAN single point with independent-particle optics (26 atoms, 100 k-points, 1 k-point for the optics, 64 empty bands, spin-polarised): 65 s on 16 vCPUs (Intel Xeon).", "Together these used 1.7 vCPU-hours."]}}